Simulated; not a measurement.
{"formula": "K2PbCrCl6", "space_group": "P-1", "property": "refractive index and optical absorption", "method": {"name": "r²SCAN+U+rVV10 by independent particles, moved to HSE06's gap, without excitons, local fields, phonons or spin–orbit coupling", "program": "dft", "known_error": "We have no test on magnets, and in our tests on 54 other crystals with direct gaps over 1.2 eV, it missed the refractive index measured below the gap by 3% on average."}, "notes": ["The onsets share the error of HSE06's gap. In our tests on 44 magnetic insulators of 3d metals, HSE06 missed the measured gap, mostly an edge of absorption, by 0.7 eV on average, and was usually too wide.", "The remaining notes are on the crystal's structure and ground state.", "In our tests on five chlorides and bromides, the gap in r²SCAN with a U was up to 1.5 eV too narrow.", "r²SCAN+U+rVV10 can choose the wrong magnetic order, or give one to a crystal that really has none.", "With a U, an order of the d orbitals can distort a crystal far more than it really does."], "caution": "Some of these results are doubtful; see the notes after them.", "structure": {"cell": {"a": 6.902, "b": 7.317, "c": 7.406, "alpha": 119.15, "beta": 116.66, "gamma": 90.93}, "sites": [["K", "2i", 0.248, 0.7268, 0.4875], ["Pb", "1a", 0, 0, 0], ["Cr", "1e", 0.5, 0.5, 0], ["Cl", "2i", 0.1807, 0.3363, 0.9769], ["Cl", "2i", 0.2401, 0.3068, 0.5086], ["Cl", "2i", 0.377, 0.8247, 0.0651]], "relaxed_in": "r²SCAN+U+rVV10 (U = 1 eV on Cr)", "starting_structure": "a calculated one from the Alexandria database"}, "values": {"refractive_index_at_long_wavelengths": 1.79, "electronic_permittivity": 3.21, "refractive_index_at_589_nm": 1.83, "refractive_index_at_589_nm_by_polarisation": {"at 23° from a": 1.81, "at 22° from b": 1.83, "at 55° from c": 1.87}, "birefringence_at_long_wavelengths": 0.049, "birefringence_at_589_nm": 0.062, "abbe_number": 23, "onset_of_direct_absorption_at_1_per_μm_eV": 2.94, "onset_above_band_gap_eV": 0.16, "onset_of_direct_absorption_at_10_per_μm_eV": 4.69, "direct_absorption_at_589_nm_per_μm": 0, "efficiency_of_an_ideal_solar_cell_0.5_μm_thick_by_direct_absorption_percent": 2.2}, "ground_state": {"method": "r²SCAN+U+rVV10", "program": "dft", "energy_above_hull_meV_per_atom": 51, "magnetic_order": "antiferromagnetic"}, "notes_on_the_results": {"notes": ["Every transition is moved up by 1.45 eV, which makes the least direct gap 2.79 eV, as in HSE06. That is also its band gap, to within 0.02 eV.", "The transition across r²SCAN+U+rVV10's least direct gap is forbidden or nearly so: its Kane energy 2|p|²/m is under 0.01 eV. The first transition at that point whose mean Kane energy is 1 eV or more lies 2.59 eV higher.", "Some polarisation reaches 1 per μm at 2.86 eV, but from 3.11 to 4.27 eV none does, and only at 4.33 eV do they all. The first polarisation lies at 12° from b and the last at 43° from b, 30° apart. In between, the strongest absorption falls back to 0.00 per μm, at 3.26 eV.", "Up to 10 eV, the mean ε₂, smoothed by 0.1 eV, has peaks of 2.8 at 4.9 eV, 4.0 at 7.3 eV and 3.0 at 8.6 eV.", "Sunlight (AM1.5G) offers 3.3 mA/cm² above the band gap of 2.78 eV, of which a film 500 nm thick on a mirror, with no reflection at its front, absorbs 1.0. With only the radiative loss of a perfect absorber with that gap, a film's efficiency would be 2.2%. That is as uncertain as the absorption near the edge.", "The shift exceeds the gap that it corrects, so the strength of the absorption near the edge is uncertain. Where that absorption is strong, the index is uncertain too, even at long wavelengths. In a magnet one shift for all transitions is crude, and those within an ion's own shell, which colour many such crystals, are missing. If p, d or f levels of Pb form a band edge, spin–orbit coupling mixes them, which can brighten a weak or forbidden transition, though not one that parity forbids, and can shrink the spread between polarisations.", "Spin–orbit coupling, which is left out, narrows the band gap by an estimated 0.07 eV, and may move the onsets by as much. The Abbe number would be lower, with the edge so near to blue light.", "A weaker band lies below the main absorption, and the onset at 1 per μm may be either's.", "The remaining notes are on the crystal's structure and ground state.", "The crystal's relaxation began in space group R-3 with 10 atoms in the primitive cell, and didn't keep that symmetry."]}, "run_times": {"this_property": ["HSE06 single point with band energies (20 atoms, 18 k-points, bands at 6 k-points, spin-polarised): 59 s on 32 vCPUs (Intel Xeon).", "r²SCAN+U+rVV10 single point with independent-particle optics (20 atoms, 75 k-points, 197 bands, k·p interpolation between the k-points, spin-polarised): 4.5 min on 16 vCPUs (Intel Xeon).", "r²SCAN+U+rVV10 single point with independent-particle optics (20 atoms, 75 k-points, 1 k-point for the optics, 41 empty bands, spin-polarised): 75 s on 16 vCPUs (Intel Xeon).", "Together these used 2.1 vCPU-hours."]}}